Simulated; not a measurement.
{"defect": "a dangling bond on Ge, backed by two Ge and one O", "passivant": "SH", "place": "0.8 Å into the Ge from interface 1, the upper (001) face of Ge under Al₂O₃", "stack": "Al₂O₃ on Ge(001)", "series": ["one dangling bond's passivants (at H102, a dangling bond on Ge, backed by two Ge and one O) in a stack of Al₂O₃ on Ge(001), by the passivant", "SH on the dangling bonds in a stack of Al₂O₃ on Ge(001)"], "model": "The clean cell has 242 atoms and is 11.4 × 11.4 Å in the plane. It repeats 17 Å of Ge and 13 Å of amorphous Al₂O₃, with no vacuum. The cell is a periodic stack of 17 Å of Ge(001), at its own r²SCAN lattice in the plane, and 13 Å of amorphous Al₂O₃, of about 3.1 g/cm³. The channel's two faces have 25 Ge–O and 4 Ge–H bonds, and 2 Ge–Ge between their own atoms. The film has just enough oxygen to close every shell. The learned potentials NEP89 and PET-MAD melted the film and cooled it over about 140 ps, with restraints that kept the faces' chosen bonds, the layers and a small dipole, and kept it from crystallising. It was chosen from several such quenches for a clean gap and a weak field in the channel, in r²SCAN. r²SCAN made and undid 12 defects in it, to let it settle, and relaxed its atoms and its period. A real interface has many local structures, and this is only one model. ", "method": "Plane-wave PAW DFT in our DFT code, with waves that fade out about a cutoff of 510 eV and end at 561, the one k-point (¼, ¼, ¼) and 0.01 eV of Gaussian smearing. The meta-GGA r²SCAN and the screened hybrid HSE06 each relaxed all the atoms, at a fixed lattice. The learned potential PET-MAD, which knows no charge, relaxed 11 starts of the bare defect and 48 with the passivant, and proposed their forms. Rough neutral single points, and then the relaxed states' orbitals, suggested which charges could be stable with the Fermi level between about -1.6 and 2.5 eV on HSE06's scale below. No charge past ±4 was tried, nor past ±2 in a cell that differs from the clean one only by an O atom or an added H. r²SCAN relaxed the likeliest forms, and any that were built by rule, with the charge +1, 0 or −1 when bare and 0 with the passivant. In each charge that the passivated one held, it also relaxed any new form among the lowest two that another learned potential found from those forms and 32 or more distortions. For the passivated defect that search had two rounds, whose starts and forms are counted together, repeats included. The second had more and other distortions, and handed up to twice as many forms to r²SCAN. HSE06 relaxed the lowest of them, and further starts. Each charge's lowest state was then solved again with a free spin and a search for lower electronic states. A charge counts only if it stays at the defect, and its periodic images are removed by this study's own solution of Komsa and Pasquarello's model for layered dielectrics. The single points are only of the charges that HSE06 holds. So small a cell can't show a shallow level. A layer's band edges are calculated apart, in the same functional on a k-mesh, and lined up by the potential at its inner atoms. They are the bulk material's, and lack a thin layer's confinement, though a monolayer's are those of the lone sheet. A crystal's have r²SCAN's shift from spin–orbit coupling, which nothing else has, and a glass's lie in the tails of its bands. No energy has vibrations or temperature.", "known_errors": "Against 10 measured activation energies of H₂'s reaction with dangling bonds and of the H's loss, with zero-point terms, HSE06 was 0.35 eV off on average (16% of their size). That missed our marks, but beat predicting no change between like cases. The others' mean misses were: HISS 0.36 eV (17%), r²SCAN 0.39 eV (18%). At the Si and Ge of a channel, its barriers counted from H₂ in the gas were on average 0.33 eV too low (21%), and its energies to free an H atom 0.48 eV too high (18%). Some of the measured barriers count from H₂ dissolved in the oxide, which could move that first error by 0.1 eV (6%) either way. Those are all in Si, SiGe, SiC or SiO₂, and no other material's, passivant's or step's energy was checked. r²SCAN's anharmonic X–H stretches were on average 2.6% from 12 measured ones, some of them on free surfaces. That failed our check, as it did no better between like cases than predicting no change. Against 10 measured levels of dangling bonds at Si and SiC under SiO₂, HSE06 was 0.58 eV off on average (28% of the gap). That failed our check, as it did no better between like cases than predicting no change. On Si its +1/0 levels were on average 0.31 eV too low (28%), and its 0/−1 levels 0.13 eV too high (12%). On SiC those of a C adatom over a second-layer C, which may not be the measured centre, were 2.01 eV too high (62%). Against 46 measured levels of main-group defects in bulk crystals, placed in the middle of such stacks' channels, HSE06 gave a value for 43, and was 0.13 eV off on average (7% of the gap). That missed our marks, but beat predicting no change between like cases. Against 24 measured levels of transition metals placed likewise, HSE06 was 0.18 eV off on average (13% of the gap). That passed our check. Against 9 measured levels in insulators, which are less surely assigned, HSE06 gave a value for 7, and was 0.54 eV off on average (8% of the insulator's calculated gap), mostly too low. That missed our marks, but beat predicting no change between like cases. Against 36 measured valence offsets at insulators, HSE06 was 0.73 eV off on average (36% of their size), mostly too low. That missed our marks, but beat predicting no change between like cases. HSE06's isotropic hyperfine couplings were a median of 22% from 9 measured ones. That missed our marks, but beat predicting no change between like cases. This stack's HSE06 barrier for holes from Ge into amorphous Al₂O₃, as a mean over its interfaces, is 0.90 eV (28%) under one laboratory's measurement. A 4×4 k-mesh moved r²SCAN's formation energies of seven defects by up to 0.03 eV (about 1%) in a stack on Si that is 12 Å wide, and a Si vacancy's by 0.18 eV (about 5%) in one of 11 Å. The search for forms had one round unless the method says two, and it can miss a lower one, above all in a glass. After one round, a harder search put some charge over 0.1 eV lower in r²SCAN in 18 of 70 random defects, by 0.55 eV on average (19% of those formation energies) and up to 1.3. After two, a third round did so in 8 of 50 others, by 0.47 eV on average (23% of those formation energies) and up to 1.0. A state with fewer than two unpaired electrons had our DFT code's light search for lower electronic states, and its standard one lowered none of 180 such states. In 139 defects, VASP's r²SCAN levels on the same structures differed by 0.02 eV on average (0.8% of the first layer's HSE06 gap). In 73 cases drawn at random, a wider search from another seed found a passivated form over 0.1 eV lower in r²SCAN for 21, by up to 3.44 eV (74% of its binding energy). In 69 cases, VASP's r²SCAN binding energy on the same structures differed by 0.03 eV on average (0.5%).", "notes": ["The stack was built round an H atom at this site, so a larger passivant may have less room than one that was there as the insulator grew.", "In each charge the search preferred forms in which the passivant stays as a cap on that atom. One with other bonds can be lower.", "Bare: At a level outside the gap of Ge, one of the two charges would in time give its carrier to those bands. It stays at the defect here, since this thin cell's gap is wider or its own atoms hold it.", "With the passivant: No other charge was run, as no form had an orbital at the defect that could take one in that range. This cell can't show a shallow level."], "conventions": "Edges, levels and orbitals count from each functional's own valence edge of Ge, where that layer comes nearest to the bare defect. A built-in field makes that edge vary with depth, which moves any energy that changes the charge. A binding energy is what it takes to remove the passivant, and a reaction energy is negative where passivation gives energy off. A solid element has its r²SCAN structure, a dense k-mesh, and no spin unless it's Cr, Mn, Fe, Co or Ni. An energy at an edge or at mid-gap has the Fermi level there in Ge, and each defect in its lowest held charge. Atoms keep their numbers in the clean stack, added ones follow those, and z runs across the layers. Each near atom is at its periodic image nearest the defect, so a bond may cross the cell's edge. An IAO charge is an atom's charge in our DFT code's intrinsic atomic orbitals.", "band_edges_eV": {"HSE06": {"Ge": {"valence": 0.0, "conduction": 0.67}, "amorphous Al₂O₃": {"valence": -2.28, "conduction": 3.16}}, "HISS": {"Ge": {"valence": 0.0, "conduction": 0.93}, "amorphous Al₂O₃": {"valence": -2.7, "conduction": 3.81}}, "TASK": {"Ge": {"valence": 0.0, "conduction": 0.73}, "amorphous Al₂O₃": {"valence": -1.81, "conduction": 4.3}}, "r²SCAN": {"Ge": {"valence": 0.0, "conduction": 0.26}, "amorphous Al₂O₃": {"valence": -1.65, "conduction": 2.72}}, "G₀W₀ from HSE06, in the bulk crystal, on HSE06's scale, with no like correction to the defect's levels": {"known_error": "G₀W₀'s edges aren't shown to be better than the hybrids'.", "Ge": {"valence": -0.51, "conduction": 0.27}}}, "binding_energy_eV": {"against a free SH radical": {"with both in charge 0": {"HSE06": 2.42, "HISS": 2.48, "r²SCAN": 2.56}, "at the valence edge": {"HSE06": 2.42, "HISS": 2.48, "r²SCAN": 2.47}, "at mid-gap": {"HSE06": 2.18, "HISS": 2.32, "r²SCAN": 2.34}, "at the conduction edge": {"HSE06": 1.85, "HISS": 1.85, "r²SCAN": 2.2}}}, "reaction_energy_at_mid-gap_eV": {"exchanging atoms with orthorhombic S₈ and H₂ molecules": {"HSE06": -0.84, "HISS": -1.08, "r²SCAN": -0.9}, "from H₂S, giving off 1/2 H₂": {"HSE06": -0.41, "HISS": -0.58, "r²SCAN": -0.61}}, "effect on the gap of Ge": {"bare, it has a deep level in the gap; with the passivant, it is neutral across the gap": ["HSE06", "HISS"], "bare, it has the charge −1 across the gap, as a fixed charge or an ionised acceptor; with the passivant, it is neutral across the gap": ["r²SCAN"]}, "lowest_held_charges_as_the_Fermi_level_rises_through_that_gap": {"bare": {"HSE06": ["0", "−1"], "HISS": ["0", "−1"], "TASK": ["−1"], "r²SCAN": ["−1"]}, "passivated": {"HSE06": ["0"], "HISS": ["0"], "r²SCAN": ["0"]}}, "charge_transition_levels_eV": {"bare": {"+1/0": {"HSE06": -0.36, "HISS": -0.29, "TASK": -0.64}, "0/−1": {"HSE06": 0.1, "HISS": 0.31, "TASK": -0.12, "r²SCAN": -0.1}}, "passivated": "No deep level was found."}, "agreement_of_the_functionals": {"spread_of_the_binding_energy_at_mid-gap": "0.16 eV, or 7% of HSE06's binding energy", "all_give_the_reaction_with_the_elements_one_sign": true, "all_give_one_effect_on_the_gap": false}, "bare_at_mid-gap_in_HSE06": [{"charge": "−1", "net_spin_moment_mu_B": 0, "atoms": [{"atom": "Ge91", "bonds_angstrom": {"O99": 2.01, "Ge88": 2.457, "Ge81": 2.457}, "bond_angles_degrees": [98.0, 99.0, 107.8], "iao_charge": 0.19, "iao_charge_in_the_clean_stack": 0.47}], "largest_move_of_a_host_atom_angstrom": {"within 5 Å": 0.41, "beyond": 0.03}, "localised_orbitals": [{"eV": -0.27, "spin": "both", "filling": 1.0, "share_on_the_near_atoms": 0.66, "largest_shares": {"Ge91": 0.29, "Ge88": 0.09, "Ge81": 0.07}}], "included_correction_for_periodic_images_eV": 0.06}], "passivated_in_HSE06": [{"charge": "0", "net_spin_moment_mu_B": 0, "atoms": [{"atom": "S243", "bonds_angstrom": {"H244": 1.345, "Ge91": 2.225}, "bond_angles_degrees": [96.1], "iao_charge": -0.17}, {"atom": "H244", "bonds_angstrom": {"S243": 1.345}, "iao_charge": 0.13}, {"atom": "Ge91", "bonds_angstrom": {"O99": 1.882, "S243": 2.225, "Ge88": 2.4, "Ge81": 2.416}, "bond_angles_degrees": [97.6, 104.1, 107.9, 108.8, 109.8, 127.3], "iao_charge": 0.53, "iao_charge_in_the_clean_stack": 0.47}], "new_bonds_angstrom": {"Ge91–S243": 2.23, "S243–H244": 1.35}, "largest_move_of_a_host_atom_angstrom": {"within 5 Å": 0.2, "beyond": 0.09}, "included_correction_for_periodic_images_eV": 0.0, "near_atoms_angstrom": {"S243": [-0.2, -0.73, 0.33], "H244": [-1.07, 0.27, 0.53], "Ge91": [1.26, 0.46, -0.86], "Ge88": [-0.31, 1.91, -1.94], "O99": [2.32, 1.51, 0.29], "O182": [0.28, 0.67, 2.89], "Al133": [1.83, 1.19, 2.07], "O98": [-2.98, 1.7, 0.14], "O198": [2.53, -0.47, 2.3], "Ge81": [2.67, -1.21, -1.9], "Ge96": [-1.95, 3.09, -0.5], "Ge85": [-3.02, -1.21, -1.73], "O223": [0.96, -2.55, 2.55], "Al161": [0.72, -0.99, 3.53], "Ge94": [-2.56, -3.07, -0.13], "O105": [-1.79, -3.25, 1.55], "Ge86": [-0.37, -3.91, -1.36], "O130": [-2.33, 2.03, 2.88], "Ge95": [-4.21, 0.54, -0.52], "Ge92": [3.63, 2.82, -0.35], "Al156": [-3.88, 1.81, 2.06]}}], "hydrogen's_vibrations_in_r²SCAN": {"charge": "0", "stretches_with_only_that_bond's_atoms_moving_per_cm": [{"bond": "S243–H244", "length_angstrom": 1.349, "with_H": {"harmonic": 2612, "anharmonic_fundamental": 2503}, "with_D": {"harmonic": 1875, "anharmonic_fundamental": 1819}}]}, "run_times": ["r²SCAN relaxation in our DFT code, 5 runs (241 to 242 atoms): 102 to 398 s each on 16 vCPUs (AMD EPYC, Intel Xeon).", "search of the defect's forms with the learned potential PET-MAD, 3 runs (241 to 243 atoms): 161 to 229 s each on 16 vCPUs (AMD EPYC, Intel Xeon).", "r²SCAN single point with a search for lower states in our DFT code, 3 runs (241 to 242 atoms): 150 to 340 s each on 16 vCPUs (AMD EPYC).", "r²SCAN rough single points on the proposed forms in our DFT code, 2 runs (241 to 243 atoms): 81 to 338 s each on 16 vCPUs (AMD EPYC, Intel Xeon).", "HSE06 relaxation in our DFT code (242 atoms): 231 s on 32 vCPUs (AMD EPYC).", "HSE06 single point with a search for lower states in our DFT code, 2 runs (242 to 243 atoms): 51 to 56 s each on one H100.", "HSE06 relaxation in our DFT code, 4 runs (241 to 243 atoms): 19 to 28 s each on one H100.", "HSE06 single point with a search for lower states in our DFT code, 3 runs (241 atoms): 44 to 47 s each on one H200.", "HISS single point with a search for lower states in our DFT code, 3 runs (241 to 243 atoms): 60 to 65 s each on one H100.", "HISS single point with a search for lower states in our DFT code, 2 runs (241 to 242 atoms): 70 to 83 s each on one H200.", "TASK single point with a search for lower states in our DFT code, 4 runs (241 to 242 atoms): 160 to 473 s each on 16 vCPUs (AMD EPYC).", "r²SCAN relaxation in our DFT code, 5 runs (243 atoms): 12 to 24 s each on one H100.", "relaxations with a learned potential, and not DFT, 2 runs (243 atoms): 4 to 12 s each on one shared H100.", "r²SCAN single point with a search for lower states in our DFT code (243 atoms): 14 s on one H100.", "r²SCAN displacements of hydrogen in our DFT code (243 atoms): 537 s on 16 vCPUs (Intel Xeon 6975P-C)."]}